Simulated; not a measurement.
{"formula": "Sc2V2O7", "space_group": "P-1", "property": "electronic permittivity and Born charges", "method": {"name": "HSE06 perturbation theory, with the ions held, on the structure from r²SCAN+U (U = 1 eV on V), in its magnetic order", "program": "dft", "known_error": "In our tests of HSE06 on 15 magnetic insulators, beside four in which it gave no value or didn't finish, the electronic permittivity was typically 6% from the measured one, and no crystal's mean error was much over 10%, except in two compounds of Eu, whose values were 20 and 51% too high."}, "notes": ["The indices and the reflectance, at normal incidence, hold well below the gap and above the vibrations, and the polarisability is by Clausius and Mossotti's relation. A single permittivity is a mean over directions, and the single index and the reflectance follow from the mean electronic permittivity. The principal indices are listed lowest first, and the birefringence is their spread.", "Tensors have x along a and y in the plane of a and b, and a Born tensor is that of the atom at its site's listed position, with a row for each direction of the field. An element's sites are numbered in the structure's order.", "The structure's stability wasn't tested in HSE06.", "The remaining notes are on the crystal's structure and ground state.", "The crystal's structure is within 0.1 Å of space group C2/m.", "r²SCAN+U can choose the wrong magnetic order, or give one to a crystal that really has none.", "A U can give moments to a compound with one d electron that really has none, as it does the metal SrVO₃, and VO₂, whose ions really pair.", "With a U, an order of the d orbitals can distort a crystal far more than it really does."], "caution": "Some of these results are doubtful; see the notes after them.", "values": {"electronic_permittivity": 4.74, "refractive_index": 2.18, "principal_refractive_indices": [2.012, 2.13, 2.375], "birefringence": 0.362, "reflectance_below_the_gap": 0.137, "electronic_polarisability_Å3_per_formula_unit": 18.6, "electronic_permittivity_tensor": [[4.85, -0.03, -0.56], [-0.03, 4.26, 0.4], [-0.56, 0.4, 5.11]], "born_charges_e": [{"site": "Sc1", "mean": 4.18, "tensor": [[4.39, 0.33, 0.02], [0.07, 4.04, 0.01], [0.1, -0.22, 4.1]]}, {"site": "Sc2", "mean": 4.16, "tensor": [[4.11, 0.13, 0.02], [0.14, 4.12, 0.18], [0.16, 0, 4.24]]}, {"site": "V1", "mean": 5.06, "tensor": [[5.71, 1.03, 0.18], [0.84, 4.38, 0.54], [0.33, 0.17, 5.08]]}, {"site": "V2", "mean": 4.93, "tensor": [[5.56, 0.06, 0.29], [0.28, 4.9, 0.57], [0.06, 0.81, 4.32]]}, {"site": "O1", "mean": -2.73, "tensor": [[-2.51, 0.41, -0.26], [0.14, -3.45, 0.46], [0.02, -0.11, -2.23]]}, {"site": "O2", "mean": -2.78, "tensor": [[-2.53, 0.89, -0.52], [0.32, -3.9, 0.57], [0.02, -0.45, -1.91]]}, {"site": "O3", "mean": -2.74, "tensor": [[-3.38, -2.37, 0.42], [-1.47, -3.21, -0.39], [0.67, 0.16, -1.62]]}, {"site": "O4", "mean": -2.74, "tensor": [[-3.22, -1.94, 0.58], [-1.34, -3.23, -0.52], [0.75, -0.05, -1.77]]}, {"site": "O5", "mean": -2.69, "tensor": [[-3.09, 0.51, -0.91], [0.39, -1.27, -0.36], [-1.52, 0.18, -3.71]]}, {"site": "O6", "mean": -2.69, "tensor": [[-3.08, 0.43, -1.07], [0.21, -1.22, -0.35], [-1.89, 0.33, -3.77]]}, {"site": "O7", "mean": -1.95, "tensor": [[-1.95, 0.51, 1.26], [0.42, -1.17, -0.71], [1.31, -0.82, -2.73]]}]}, "structure": {"cell": {"a": 5.447, "b": 7.076, "c": 7.827, "alpha": 86.2, "beta": 80.23, "gamma": 70.53}, "sites": [["Sc", "2i", 0.1848, 0.3424, 0.3426], ["Sc", "2i", 0.1885, 0.8442, 0.844], ["V", "2i", 0.2446, 0.8229, 0.4329], ["V", "2i", 0.2501, 0.3244, 0.9248], ["O", "2i", 0.0671, 0.0802, 0.3502], ["O", "2i", 0.0769, 0.5773, 0.8485], ["O", "2i", 0.0999, 0.6301, 0.4247], ["O", "2i", 0.1058, 0.1284, 0.9308], ["O", "2i", 0.44, 0.2981, 0.0982], ["O", "2i", 0.446, 0.8003, 0.5975], ["O", "2i", 0.4974, 0.7522, 0.2502]], "relaxed_in": "r²SCAN+U (U = 1 eV on V)", "starting_structure": "a calculated one from the Materials Project"}, "ground_state": {"method": "r²SCAN+U", "program": "dft", "energy_above_hull_meV_per_atom": 17, "magnetic_order": "ferromagnetic", "kind_of_order_is_decided_in_this_method": false}, "notes_on_the_results": {"notes": ["For one entry of the Born tensor of the site O7, r²SCAN+U gives 1.80 e and HSE06 gives −2.73 e. So large a difference is rare in our runs, and either calculation's Born charges may be far off, as may any figure that rests on them.", "Where the gap without exact exchange is narrow or closed, as it is here, HSE06's electronic permittivity can be far off.", "The remaining notes are on the crystal's structure and ground state.", "The crystal's relaxation began in space group C2/m with 11 atoms in the primitive cell, and didn't keep that symmetry.", "Learned potentials relaxed some other structures of this formula and put them higher, and DFT didn't calculate them, so one may still be lower."]}, "run_times": {"this_property": ["HSE06 single point (22 atoms, 36 k-points, spin-polarised): 7.1 min on 16 vCPUs (AMD EPYC).", "HSE06 DFPT permittivity and Born charges with their ground state (22 atoms, 36 k-points, spin-polarised): 75 min on 32 vCPUs (AMD EPYC).", "Together these used 42 vCPU-hours."]}}